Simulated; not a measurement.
{"material": "amorphous As₁₅S₈₅", "family": "chalcogenide glasses", "design": {"Ge": 0, "As": 15, "Sb": 0, "Si": 0, "Ga": 0, "chalcogens": {"S": 100}}, "nominal_atomic_percent": {"As": 15, "S": 85.0}, "method": "A learned potential (a NEP fitted to r²SCAN-D3) cooled 16 melts of about 400 atoms from 1400 K at 0.5 K/ps in LAMMPS. The melts were cooled under 0.1 GPa, which was then released. The densities and neighbours are the potential's, at 300 K, over the 16 that stayed amorphous. The mean coordination counts an atom's neighbours, which lie within 1.18 times the sum of the covalent radii. The neighbours are counted in the same way. The rest are means over small cells, which the potential quenched faster. r²SCAN-D3 in the DFT code relaxed the atoms without spin, in a cell whose volume the potential had set, and HSE06 was run on the result. A gap lies between a cell's highest filled and lowest empty levels at Γ. The gap without tail states leaves about four orbitals per hundred atoms out of each band. The formation energy is from the elements' crystals, with no correction. The quench is many orders of magnitude faster than any real melt's, and the glass has no hydrogen or pores, so a deposited film may be denser or lighter. This composition may crystallise or unmix when it is really melted. In tests r²SCAN-D3 lowered the potential's resting cells by 20 to 75 meV/atom, so the potential's structures are approximate.", "check_against_measurements": {"summary": "This method's density was compared with 44 bulk chalcogenide glasses. It was 5% low on average and 12% low at worst, and a change between any two was off by 4.4% (root mean square). Between like glasses of one series it did no better than keeping the volume of an atom constant. The error follows the composition, for a reason that is unchecked. Ge–As–Se glasses with at most 25% Ge and at least 60% Se were 6 to 10% too light and GeS₂ 12%, while selenides with 33 to 40% Ge were within 2%, glasses with Ga within about 3%, and tellurides 0 to 5% too light. The number density is the same quantity over the known mean mass, so it has the same errors. No deposited film was compared, and nor was any gap, formation energy or coordination number.", "properties": {"density": {"bar": "met", "least_change_taken_as_resolved": "13%"}, "number density": {"bar": "met", "least_change_taken_as_resolved": "13%"}}}, "density_g_per_cm3": {"mean": 2.313, "standard_error": 0.004}, "atoms_per_nm3": {"mean": 36.196, "standard_error": 0.062}, "mean_coordination": {"mean": 2.15, "standard_error": 0.001}, "formation_energy_ev_per_atom": {"mean": 0.02, "standard_error": 0.004}, "r2scan_gap_ev": {"mean": 1.957, "standard_error": 0.102}, "r2scan_gap_without_tail_states_ev": {"mean": 2.397, "standard_error": 0.026}, "hse06_gap_ev": {"mean": 2.685, "standard_error": 0.098}, "hse06_gap_without_tail_states_ev": {"mean": 3.133, "standard_error": 0.025}, "each_glass_density_g_per_cm3": [2.314, 2.328, 2.325, 2.322, 2.329, 2.307, 2.293, 2.315, 2.309, 2.323, 2.279, 2.323, 2.305, 2.286, 2.325, 2.33], "neighbours": {"As": {"S": {"number": 3.008, "distance_angstrom": 2.297}}, "S": {"As": {"number": 0.531, "distance_angstrom": 2.297}, "S": {"number": 1.467, "distance_angstrom": 2.062}}}, "small_cells": {"asked": 6, "relaxed": 6, "with_hse06": 6, "whose_relaxation_ended_early": 0, "with_crystalline_order": 0}, "run_times": ["a learned potential's quench at 0.5 K/ps in LAMMPS, 4 melts to a run, 4 runs (400 atoms): 6,266 to 6,352 s each on 4 vCPUs (AMD EPYC).", "a learned potential's quench of 6 small cells in LAMMPS (80 atoms): 259 s on 4 vCPUs (AMD EPYC).", "r²SCAN-D3 relaxation, 6 runs (80 atoms): 157 to 695 s each on 16 vCPUs (AMD EPYC, Intel Xeon).", "r²SCAN-D3 single point, 6 runs (80 atoms): 7 to 12 s each on 16 vCPUs (AMD EPYC).", "HSE06 single point, 6 runs (80 atoms): 15 to 25 s each on 16 vCPUs (AMD EPYC, Intel Xeon)."]}